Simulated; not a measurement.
{"formula": "Ba12Ga3O4", "space_group": "Im-3", "property": "relaxed structure and formation energy", "method": {"name": "r²SCAN+rVV10", "program": "dft", "known_error": "On compounds with a large volume per atom in our tests, it missed measured formation enthalpies by 0.06 eV per atom and volumes by 1.7% on average. Its competing phases and elements may have used one too. Put on one zero, their energies agreed within 0.13 meV per atom in nine of ten, but about one magnetic run in fifty ended in another state."}, "notes": ["A learned potential took the relaxation's first steps, and DFT finished it. No distortion of lower symmetry was looked for, except any that an order of spins or orbitals brings, so the crystal may be unstable against one.", "The hull is built from a list of measured and predicted phases of these elements, in the same method. Most of those were relaxed by a learned potential and then loosely by DFT, which in a few left the potential's cell as it was.", "The states at the Fermi level are averaged over about 0.1 eV.", "The formation energy is relative to bcc Ba, α-Ga and O₂ molecules.", "Our list of phases has no other structure of this formula, so none was compared."], "values": {"formation_energy_eV_per_atom": -1.344, "energy_above_hull_meV_per_atom": 23, "cohesive_energy_eV_per_atom": 3.83, "band_gap_eV": 0.0, "states_at_fermi_level_per_eV_per_atom": 0.44, "unenhanced_sommerfeld_coefficient_mJ_per_K2_per_mol_of_atoms": 1.03, "density_g_per_cm3": 5.03, "volume_Å3_per_atom": 33.39, "magnetic_order": "none", "dimensions_of_bonding": 3, "is_polar": false, "nearest_neighbours_Å": {"Ba–O": 2.74, "Ba–Ga": 3.41}, "neighbours": {"Ba": "2 O at 2.74 Å (162° apart), 3 Ga (1 at 3.41, 1 at 3.78 and 1 at 4.25 Å) and 8 Ba (4 at 3.78 and 4 at 3.96 Å)", "Ga": "12 Ba (4 at 3.41, 4 at 3.78 and 4 at 4.25 Å)", "O": "6 Ba at 2.74 Å [OBa₆ octahedron]"}, "lowest_mixture_of_other_formulas": [{"formula": "Ba3GaO", "space_group": "Pnma", "share_of_atoms": 0.789, "formation_energy_eV_per_atom": -1.354, "structure_is_by_analogy": true}, {"formula": "BaO", "space_group": "Fm-3m", "share_of_atoms": 0.105, "formation_energy_eV_per_atom": -2.831, "structure_is_from": "the Materials Project"}, {"formula": "Ba", "share_of_atoms": 0.105}], "energy_above_that_mixture_meV_per_atom": 23}, "structure": {"cell": {"a": 10.826}, "sites": [["Ba", "24g", 0, 0.2271, 0.2819], ["Ga", "6b", 0, 0.5, 0.5], ["O", "8c", 0.25, 0.25, 0.25]], "relaxed_in": "r²SCAN+rVV10", "before_relaxation": {"source": "a calculated one from the Alexandria database", "space_group": "Im-3", "cell": {"a": 11.022}, "sites": [["Ba", "24g", 0, 0.2235, 0.2839], ["Ga", "6b", 0, 0.5, 0.5], ["O", "8c", 0.25, 0.25, 0.25]]}}, "notes_on_the_results": {"notes": ["The relaxed crystal is itself among the listed phases, one from Alexandria.", "No lower state came from starting with parallel or opposed spins. The first, coarse run had moments, which died in the relaxation."]}, "run_times": {"relaxation_and_ground_state": ["The learned potential PET-MAD, first guess at the structure, which DFT may not use (19 atoms): 11 s on 4 vCPUs (AMD EPYC).", "r²SCAN+rVV10 single point, 2 runs (19 atoms): 12 s (4×4×4 k-mesh, light settings) and 22 s (3×3×3 k-mesh, spin-polarised) on 4 vCPUs.", "r²SCAN+rVV10 single point, 5 runs: from 9 s (19 atoms, 6×6×6 k-mesh) to 20 s (19 atoms, 4×4×4 k-mesh, spin-polarised, light settings) on 16 vCPUs, summing to 65 s.", "r²SCAN+rVV10 relaxation, 2 runs (19 atoms, 4×4×4 k-mesh, spin-polarised, 4 steps): 21 to 23 s each on 16 vCPUs (AMD EPYC).", "r²SCAN+rVV10 single point with band energies (19 atoms, 5×5×5 k-mesh, bands at 38 k-points): 18 s on 16 vCPUs (AMD EPYC).", "Together these used 37 vCPU-minutes."]}}